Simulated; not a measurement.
{"formula": "KTl(HF2)2", "space_group": "I422", "property": "electric field gradients and quadrupole couplings", "method": {"name": "r²SCAN", "program": "dft", "known_error": "In our tests on 74 crystals, 83 quadrupole couplings of various elements lay typically 10% from the measured ones, and within 25% four times in five, though small ones can be far off."}, "notes": ["The gradients are for atoms at rest. Vzz is the tensor's principal value of largest size. A coupling is the size of eQVzz/h, for the isotope's tabulated quadrupole moment Q (Stone, IAEA, INDC(NDS)-0833, 2021).", "Spin–orbit coupling is left out, which can move the gradients at and beside Tl. In our tests it moved some heavy elements' by next to nothing, and Bi's in Bi₂Se₃ by over half.", "We haven't compared a gradient at Tl with measurement, so the known error doesn't cover it.", "Our tests had no ²H.", "The remaining notes are on the crystal's structure and ground state.", "Without spin–orbit coupling, the gap in r²SCAN of a halide of Tl or Pb is typically about 10% too narrow.", "With spin–orbit coupling a gap in r²SCAN is usually too narrow, so it needn't be nearer the real one than the gap without."], "values": {"sites": {"K": {"Vzz_1e21_V_per_m2": -0.44, "asymmetry": 0.0, "Vzz_axis": "along c", "isotope": "39K", "quadrupole_coupling_size_MHz": 0.64, "highest_NQR_line_MHz": 0.32}, "Tl": {"Vzz_1e21_V_per_m2": -1.95, "asymmetry": 0.0}, "H": {"Vzz_1e21_V_per_m2": 0.79, "asymmetry": 0.03, "isotope": "2H", "quadrupole_coupling_size_MHz": 0.055, "highest_NQR_line_MHz": 0.041}, "F": {"Vzz_1e21_V_per_m2": 9.56, "asymmetry": 0.11}}}, "structure": {"cell": {"a": 5.72, "c": 7.056}, "sites": [["K", "2a", 0, 0, 0], ["Tl", "2b", 0, 0, 0.5], ["H", "4d", 0, 0.5, 0.25], ["F", "8j", 0.3592, 0.8592, 0.25]], "relaxed_in": "r²SCAN", "starting_structure": "a calculated one from the Open Quantum Materials Database"}, "ground_state": {"method": "r²SCAN", "program": "dft", "energy_above_hull_meV_per_atom": 7, "magnetic_order": "none"}, "run_times": {"this_property": ["r²SCAN single point with electric field gradients (8 atoms, 7×7×7 k-mesh): 8 s on 4 vCPUs (AMD EPYC)."]}}